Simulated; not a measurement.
{"formula": "Al3RhC3", "space_group": "R-3m", "property": "random alloy", "of": {"alloy": "(Al1-xRhx)4C3", "x": 0.25}, "method": {"name": "r²SCAN on a special quasirandom cell of 126 atoms, at 0 K and without the entropy of mixing", "program": "The DFT code, and icet 4.0 for the arrangement", "known_error": "We have no test on such alloys, and in our tests on six alloys of two metals, the mixing energy missed the measured or fitted one by 17 meV per atom on average, and by 48 in Cu–Au."}, "notes": ["Neither end member was found to have moments, and the cell was calculated without spin.", "The distances are means over each shared site's 3 or 4 nearest atoms in the structure that is given, and leave out any bond that the cell has formed since.", "Rh is spread evenly over 2 kinds of site, though real atoms may prefer one.", "The formation energy is relative to fcc Rh, fcc Al and graphite.", "Our list of phases has no other structure of this formula, so none was compared."], "caution": "Some of these results are doubtful; see the notes after them.", "values": {"mixing_energy_meV_per_atom": 175.2, "interaction_parameter_eV_per_shared_site": 1.635, "formation_energy_eV_per_atom": 0.122, "density_g_per_cm3": 4.45, "volume_Å3_per_atom": 11.71, "volume_above_vegards_law_percent": 0.9, "mean_lengths_of_the_given_structures_bonds_Å": {"Al–C": 2.04, "Rh–C": 2.17}}, "structure": {"cell": {"a": 3.357, "c": 25.211}, "sites": [[{"Al": 0.75, "Rh": 0.25}, "6c", 0, 0, 0.1274], [{"Al": 0.75, "Rh": 0.25}, "6c", 0, 0, 0.2963], ["C", "3a", 0, 0, 0], ["C", "6c", 0, 0, 0.2182]], "relaxed_in": "r²SCAN", "starting_structure": "one between the relaxed Al4C3 and Rh4C3, both begun in the structure of Al4C3, which is a measured one from the Crystallography Open Database"}, "ground_state": {"method": "r²SCAN", "program": "dft", "energy_above_hull_meV_per_atom": 566}, "notes_on_the_results": {"notes": ["The cell didn't keep the structure that is given, since its atoms moved up to 1.4 Å from their sites, so its values are those of a distorted form.", "The cell has no gap in r²SCAN, so HSE06 wasn't run.", "Rh4C3 keeps this space group, but differs much from Al4C3 in its atoms' places or its cell's shape, and the mixing energy and Vegard's law are taken from that form.", "By a learned potential, Rh4C3 would distort in this structure and gain 7 meV per atom. Its energy and volume leave that out, while the alloy's cell was free to distort, so the mixing energy may be too low, and the departure from Vegard's law may be the distortion's.", "Among measured and predicted phases the hull is of Al4C3 (R-3m), RhAl (Pm-3m) and C, and lies 391 meV per atom below those end members.", "The mixing energy takes the end members on the cell's own k-points, and would be 175.1 meV per atom with them on their usual meshes. In our tests on small cells of metals, the k-points left errors of up to 4 meV per atom in the mixing energy.", "The structure is the supercell's average, in Al4C3's symmetry, and the atoms lie up to 1.36 Å from its sites. A learned potential took the relaxation's first steps, and DFT finished it."]}, "run_times": {"this_property": ["r²SCAN single point, 14 runs: from 2 s (7 atoms, 432 k-points, light settings) to 80 s (14 atoms, 256 k-points, spin-polarised, light settings) on 4 vCPUs, summing to 3.8 min.", "r²SCAN single point, 5 runs: from 9 s (14 atoms, 216 k-points, spin-polarised, light settings) to 13 min (126 atoms, 80 k-points) on 16 vCPUs, summing to 15 min.", "r²SCAN relaxation, 4 runs (7 atoms): from 7 s (121 k-points, 6 steps) to 23 s (147 k-points, 11 steps) on 4 vCPUs, summing to 63 s.", "r²SCAN relaxation (126 atoms, 2×2×2 k-mesh, 13 steps): 13 min on 16 vCPUs (AMD EPYC).", "r²SCAN single point with band energies, 4 runs (7 atoms): from 3 s (121 k-points, bands at 95 k-points) to 12 s (675 k-points, bands at 276 k-points) on 4 vCPUs (AMD EPYC), summing to 21 s.", "r²SCAN single point with band energies, 3 runs (126 atoms, 36 k-points): from 14 min (bands at 15 k-points) to 25 min (bands at 126 k-points) on 16 vCPUs (AMD EPYC), summing to 53 min.", "The learned potential PET-MAD, first guess at the structure, which DFT may not use (7 atoms): 17 s on 4 vCPUs (AMD EPYC).", "The learned potential PET-MAD, relaxations of the shaken end members, with the choice of their supercell (126 atoms): 89 s on 4 vCPUs (Intel Xeon).", "HSE06 single point with band energies, 3 runs (7 atoms, bands at 11 k-points): from 38 s (18 k-points) to 17 min (196 k-points) on 16 vCPUs, summing to 19 min.", "icet and the learned potential PET-MAD, search for a special quasirandom structure, and its relaxation to start DFT from (126 atoms): 62 s on 4 vCPUs (Intel Xeon).", "r²SCAN+SOC single point with band energies (7 atoms, 18 k-points, bands at 11 k-points): 14 s on 4 vCPUs (AMD EPYC).", "Together these used 27 vCPU-hours.", "Its runs, timed or not, include those on its pure end members."]}}